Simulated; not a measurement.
{"formula": "ScCr2B2", "space_group": "I4/mmm", "property": "Bader charges", "method": {"name": "r²SCAN, with Bader's analysis of the density", "program": "our DFT code", "known_error": "In our tests on over 100 crystals, our DFT code's and VASP's mean charges of an element differed by 0.01 e in the median, and by about 0.3 e at most, in perchlorates, where our DFT code's match a calculation with all the electrons."}, "notes": ["A Bader charge is not an oxidation state: in a salt it's usually smaller, and in an alloy it also counts how the atoms share the space.", "Our own script averages the atoms' charges, and gives any maximum of the density on a bond between two like atoms of a non-metal or metalloid to those atoms.", "Electrons between the atoms, as in an electride, count as an atom's unless the density has a maximum there.", "The remaining notes are on the crystal's structure and ground state.", "r²SCAN puts the magnetic metals Cr, Fe and Co too low in energy beside many of their compounds, so one that has been made can seem unstable, most of all where that element is among its competing phases."], "structure": {"cell": {"a": 3.33, "c": 9.588}, "sites": [["Sc", "2a", 0, 0, 0], ["Cr", "4d", 0, 0.5, 0.25], ["B", "4e", 0, 0, 0.4061]], "relaxed_in": "r²SCAN", "starting_structure": "a calculated one from the Open Quantum Materials Database"}, "values": {"mean_charges_e": {"Sc": 1.62, "Cr": 0.38, "B": -1.19}, "mean_basin_volumes_Å3": {"Sc": 9.2, "Cr": 10.7, "B": 11.3}}, "ground_state": {"method": "r²SCAN", "program": "our DFT code", "energy_above_hull_meV_per_atom": 120, "magnetic_order": "none"}, "run_times": {"this_property": ["Our DFT code, r²SCAN single point with Bader charges (5 atoms, 1,728 k-points): 13 s on 4 vCPUs (AMD EPYC)."]}}